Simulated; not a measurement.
{"formula": "GeO2", "space_group": "P4_12_12", "property": "point defect", "of": {"defect": "Ge vacancy"}, "method": {"name": "r²SCAN supercell at one k-point, searched from several starting structures in PBEsol, corrected for its size, and set against HSE06's band edges", "program": "VASP 6.6.1, with our DFT code for the band edges and the permittivity, and pydefect 0.10.1 for the correction"}, "notes": ["Charges from +4 to −4 were calculated, in a supercell of 48 atoms whose images lie 10.0 Å apart. There, at one mean-value k-point, away from Γ, VASP relaxed 58 defect structures with PBEsol, and then, with r²SCAN, the best at each charge that the defect held. A relaxation stops, often at its first step in the second functional, once it is predicted to gain under 4 meV more in the first or 8 meV in the second, and that gain is counted. One that runs out of steps may have up to 50 meV left. The size correction (after Kumagai and Oba) uses a static permittivity of 4.7 to 5.7 by axis.", "Only the nearest neighbours are listed, so longer bonds may be left out.", "The remaining notes are on the crystal's structure and ground state.", "The gap in r²SCAN is typically 20 to 30% too narrow, by our tests."], "caution": "Some of these results are doubtful; see the notes after them.", "structure": {"cell": {"a": 4.98, "c": 7.11}, "sites": [["Ge", "4a", 0.1742, 0.1742, 0], ["O", "8b", 0.1671, 0.7742, 0.4573]], "relaxed_in": "r²SCAN", "starting_structure": "a calculated one from the Materials Project"}, "values": {"stable_charges": null, "transition_levels": null, "formation_energy_with_fermi_level_at_valence_band_top_eV": null, "formation_energy_with_fermi_level_in_mid_gap_eV": null}, "ground_state": {"method": "r²SCAN", "program": "our DFT code", "energy_above_hull_meV_per_atom": 72, "magnetic_order": "none"}, "notes_on_the_results": {"notes": ["The band edges are HSE06's, by our DFT code, 5.4 eV apart. Aligned by the mean electrostatic potential, HSE06's valence-band top lies 0.86 eV below r²SCAN's, and its conduction-band bottom 0.37 eV above r²SCAN's, whose gap is 4.21 eV with the supercell's settings. Unless it is said below, a deep level stays put while those edges move, so its depth changes by that edge's shift.", "The defect's levels aren't settled, since at a charge of +3, +2, +1, 0 and −1 the whole cell rearranged. Started from the same rearrangement, the perfect supercell gains nothing that matters in PBEsol, so the rearrangement is the defect's own, and reaches too far for this cell.", "The study goes on without counting those runs of the defect, so none of the numbers below is settled. As the Fermi level rises through the gap, the defect's charge goes from +3 to +2, then +1, then 0, then −2. (+3/+2) lies 0.28 eV above the valence-band top and 5.17 eV below the conduction-band bottom. (+2/+1) lies 0.48 eV above the valence-band top and 4.97 eV below the conduction-band bottom. (+1/0) lies 2.03 eV above the valence-band top and 3.42 eV below the conduction-band bottom. (0/−2) lies 3.29 eV above the valence-band top and 2.16 eV below the conduction-band bottom. It takes more than one electron at once (negative U), and there the charge −1 lies 0.28 eV higher.", "At a charge of −2, one O atom nearby moves 1.0 Å, and then has 1 O at 1.46 Å, while 4 other O atoms move 0.5 to 1.0 Å. At a charge of 0, one O atom nearby moves 1.8 Å, and then has 1 O at 1.48 Å, while one other O atom moves 1.5 Å, and 4 atoms have between them formed 2 O–O bonds of 1.47 Å. At a charge of +1, with one unpaired electron and 93% of the atoms' spin on four O, one O atom nearby moves 2.0 Å, and then has 1 O at 1.42 Å, while one other O atom moves 2.0 Å, and 4 atoms have between them formed 2 O–O bonds of 1.42 Å. At a charge of +2, one O atom nearby moves 1.6 Å, into the empty site, and then has 2 O at 1.37 Å. At a charge of +3, with one unpaired electron and 86% of the atoms' spin on three O, one O atom nearby moves 2.5 Å, into the empty site, and then has 2 O at 1.34 to 1.50 Å, while one other O atom moves 2.1 Å, and 4 atoms have between them formed 3 O–O bonds of 1.34 to 1.50 Å.", "Formation energy, not settled: 7.05 eV with the Fermi level in mid-gap (4.27 eV at the valence-band top and 2.73 eV at the conduction-band bottom), under the conditions of growth that favour the defect most, with a chemical potential, counted from the element at 0 K, of −3.04 eV for Ge, in equilibrium with O₂ gas at 1000 K and 1 bar. Under the conditions that favour it least, it costs 3.04 eV more.", "At a charge of −2 the defect can capture a hole from the valence-band top, which frees 3.01 eV. Its luminescence isn't settled, since the run at a charge of −1 with the atoms held didn't finish. This capture is at the level (−1/−2), 3.01 eV above the valence-band top and 2.43 eV below the conduction-band bottom. That isn't among the levels above, since the state at a charge of −1 misses being stable by 0.28 eV where it comes nearest. In that state, with one unpaired electron and 82% of the atoms' spin on one O, one O atom nearby moves 2.0 Å, into the empty site, and then has 1 O at 1.46 Å, while one other O atom moves 1.5 Å towards the site.", "At a charge of +4, +3, +2, +1, 0, −1, −2 and −3 at least one starting structure didn't settle, or rearranged the whole cell, and is left out. At a charge of −2 or above, the vacancy's holes can bond the anions around it in many ways. So further starting structures brought those anions together, or moved one towards the empty site. The most promising new structures, if any, were also relaxed in r²SCAN, and count where it finds them clearly lower. A still lower one isn't ruled out. That near the valence-band top, and at so high a charge, (+3/+2) may not lie in the gap at all, given the error of the correction for the cell's size.", "These further numbers aren't settled. States at a charge of +3, +2, +1, 0 and −1 aren't counted, since the whole cell rearranged. If they are counted, then by r²SCAN's own states, at +4, +3, +2, +1, 0, −1, −2, −3 and −4, (+2/+1) lies 0.70 eV above the valence-band top, (+1/0) lies 2.54 eV above the valence-band top, (0/−1) lies 2.29 eV below the conduction-band bottom, (−1/−2) lies 0.72 eV below the conduction-band bottom and the uncounted state at a charge of +3 misses being stable by 0.86 eV. The formation energy in mid-gap is then 5.75 eV, under the conditions of growth that favour the defect most.", "The remaining notes are on the crystal's structure and ground state.", "The crystal lies 72 meV per atom above another structure of this formula, one from the Materials Project in space group P4_2/mnm."], "on_the_method": {"known_error": "This sort of defect wasn't checked systematically, but donors' levels deeper than 0.1 eV were 0.4 eV from measured ones on average, and anion vacancies' 0.6 eV; formation energies were 0.5 eV off for Schottky and Frenkel pairs, nearly all in halides, and a like calculation of neutral oxygen vacancies was 0.8 eV off."}}, "run_times": {"this_property": ["Our DFT code, r²SCAN single point (12 atoms, 64 k-points): 4 s on 4 vCPUs (AMD EPYC 9R45).", "Our DFT code, HSE06 single point (12 atoms, 32 k-points): 11 s on 16 vCPUs (AMD EPYC).", "Our DFT code, r²SCAN single point with band energies (12 atoms, 108 k-points, bands at 4 k-points): 6 s on 4 vCPUs (Intel Xeon 6975P-C).", "Our DFT code, r²SCAN DFPT Γ-point phonons, permittivity and Born charges with their ground state (12 atoms, 64 k-points, further k-points of its own for the field's response): 24 s on 16 vCPUs (AMD EPYC).", "pydefect, finite-size charge corrections, 61 runs: 2 to 3 s each on 4 vCPUs, summing to 2.2 min.", "Its runs, timed or not, include those on the perfect crystal, and any on an element, but not those behind its hull of competing phases."]}}